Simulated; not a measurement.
{"formula": "K(H2SO4)(HSO4)", "space_group": "P2_1/c", "property": "surface energy and band edges", "of": {"face": "(0 1 1)", "termination": "2 O, with H at 0.20 Å beneath it as cut"}, "method": {"name": "r²SCAN on a slab, with HSE06 for the band edges that are marked so", "program": "dft", "known_error": "In our tests on ten faces, ionisation energies were on average 0.4 eV off in HSE06 and 0.8 in r²SCAN, and up to 1.1 and 1.7 too low (MgO), and seven faces' affinities 0.3 and 0.4 eV off on average, and up to 0.9 and 1.2; the surface energy is untested."}, "notes": ["The cut breaks 9.3 K–O (2.80 to 3.22 Å) and 1.9 H–O (0.99 Å) bonds per nm², for the two new faces together.", "The slab is bare and stoichiometric. A learned potential (PET-OMat) chose its cut and starting positions, from which r²SCAN relaxed it, with its middle held. A reconstruction may have been missed.", "The remaining notes are on the crystal's structure and ground state.", "The gap in r²SCAN is typically 20 to 30% too narrow, by our tests."], "caution": "Some of these results are doubtful; see the notes after them.", "structure": {"cell": {"a": 7.663, "b": 11.45, "c": 8.61, "beta": 112.01}, "sites": [["K", "4e", 0.1435, 0.2485, 0.0546], ["H", "4e", 0.2306, 0.5817, 0.4936], ["H", "4e", 0.2528, 0.62, 0.8496], ["H", "4e", 0.3537, 0.5703, 0.2026], ["S", "4e", 0.065, 0.4995, 0.2627], ["S", "4e", 0.4295, 0.7092, 0.0711], ["O", "4e", 0.0375, 0.6109, 0.755], ["O", "4e", 0.0506, 0.1032, 0.2741], ["O", "4e", 0.1923, 0.5006, 0.4552], ["O", "4e", 0.1914, 0.0074, 0.6698], ["O", "4e", 0.2608, 0.7237, 0.5466], ["O", "4e", 0.3992, 0.2281, 0.8961], ["O", "4e", 0.3932, 0.6318, 0.9154], ["O", "4e", 0.4674, 0.6245, 0.2186]], "relaxed_in": "r²SCAN", "starting_structure": "a calculated one from the Materials Project", "slab": {"atoms": 168, "thickness_A": 19.6, "surface_cell": {"a": 7.66, "b": 14.33, "gamma": 103.0}}}, "values": {"surface_energy_J_per_m2": 0.18, "ionisation_energy_eV": 7.94, "electron_affinity_eV": 1.4, "ionisation_energy_hse06_eV": 8.82, "electron_affinity_hse06_eV": 1.09, "gap_at_face_eV": 6.54, "tensile_surface_stress_averaged_over_directions_N_per_m": 0.0, "outer_atoms_move_out_from_slab_middle_A": {"O": {"least": -0.13, "greatest": -0.03}}}, "ground_state": {"method": "r²SCAN", "program": "dft", "energy_above_hull_meV_per_atom": 0, "magnetic_order": "none"}, "notes_on_the_results": {"notes": ["Relaxing forms new H–O bonds of 0.99 Å in place of severed ones.", "It moves H atoms by up to 2.3 Å, so the values are of a face that has rearranged, and may no longer end as it was cut.", "The gap is wider than any in our tests, so the band edges may be off by more than in those.", "Another cut of this face gives 0.14 J/m²."]}, "run_times": {"this_property": ["The learned potential PET-OMat, first guess at the structure, which DFT may not use (56 atoms): 12 s on 4 vCPUs (AMD EPYC).", "The learned potential PET-OMat, screening and relaxations of candidate slabs, 4 runs: from 4.0 min (at most 128 atoms, 1 face) to 20 min (at most 128 atoms, 7 faces) on 16 vCPUs, summing to 45 min.", "r²SCAN relaxation in a fixed cell, 10 runs (6 k-points, cell with vacuum): from 31 s (56 atoms, 7 steps) to 3.9 min (168 atoms, 10 steps) on 16 vCPUs, summing to 18 min.", "r²SCAN single point, 17 runs: from 17 s (112 atoms, 2 k-points, cell with vacuum) to 1.7 min (168 atoms, 6 k-points, cell with vacuum) on 16 vCPUs, summing to 11 min.", "r²SCAN single point (56 atoms, 4 k-points, cell with vacuum): 39 s on 4 vCPUs (Intel Xeon).", "r²SCAN single point with band energies, 6 runs: from 13 s (56 atoms, 12 k-points, bands at 1 k-point) to 4.8 min (168 atoms, 6 k-points, bands at 17 k-points, cell with vacuum) on 16 vCPUs, summing to 16 min.", "r²SCAN single point with band energies (56 atoms, 8 k-points, bands at 1 k-point): 34 s on 4 vCPUs (Intel Xeon).", "HSE06 single point (56 atoms, 8 k-points): 15 s on 32 vCPUs (AMD EPYC).", "HSE06 single point, 5 runs (cell with vacuum): from 60 s (56 atoms, 4 k-points) to 2.7 min (112 atoms, 2 k-points) on 16 vCPUs, summing to 8.5 min.", "Together these used 27 vCPU-hours.", "These runs were for 5 cuts of its faces together."]}}